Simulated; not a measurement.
{"formula": "BaY2ZnO5", "space_group": "Pnma", "property": "the electronic and static permittivities, Born charges and optical vibrations at Γ", "method": {"name": "the dielectric response, starting from the crystal as relaxed in PBE+D3", "program": "our DFT code", "run_in": "PBE+D3", "as_run": ["Our DFT code calculated the response to a field and the vibrations at Γ by perturbation theory in PBE+D3, for the relaxed crystal."], "by_quantity": ["birefringence: PBE+D3, of the electrons alone, at long wavelengths; in size", "refractive index: PBE+D3, of the electrons alone, at long wavelengths"], "in_general": "Perturbation theory gives the electronic permittivity and, except in most magnets, the Born charges. Where it can't take the ground state's functional, another stands in. Harmonic vibrations give the ions' part. Against measurements, r²SCAN's electronic permittivity was typically 5% off (HSE06's 2%), at worst 31% high or 66% low, and the top frequency 3%. Across 120 crystals, r²SCAN's static permittivity was typically 4% off below 20, and 21% above. Our DFT code gives the electrons' response and force constants. A repeat uses VASP. Our own scripts take slopes where runs give only forces or Berry phases, impose symmetry and sum rules, find the modes, and apply Gonze and Lee's formulas."}, "notes": ["Our DFT code calculated the response to a field and the vibrations at Γ by perturbation theory in PBE+D3, for the relaxed crystal."], "values": {"electronic_permittivity": 4.55, "static_permittivity": 21.2, "refractive_index": 2.132, "birefringence": 0.025, "lowest_optical_vibration_at_Γ_in_cm⁻¹": 56, "highest_vibration_at_Γ_without_the_longitudinal_shift_in_cm⁻¹": 591, "highest_vibration_at_Γ_with_the_longitudinal_shift_in_cm⁻¹": 592}, "structure": {"cell": {"a": 12.32, "b": 5.707, "c": 7.074}, "sites": [["Ba", "4c", 0.1003, 0.25, 0.0779], ["Y", "4c", 0.2078, 0.25, 0.6199], ["Y", "4c", 0.4255, 0.25, 0.8998], ["Zn", "4c", 0.3496, 0.25, 0.3085], ["O", "4c", 0.4004, 0.25, 0.5746], ["O", "8d", 0.0653, 0.502, 0.6654], ["O", "8d", 0.2243, 0.4992, 0.3585]], "relaxed_in": "PBE+D3", "starting_structure": "a measured one from the Crystallography Open Database"}, "notes_on_the_results": {"notes": ["Electronic permittivity ε∞, with the ions held: 4.60 along a, 4.55 along b and 4.49 along c, with a mean of 4.55. Well below the gap and above the vibrations, the mean gives a refractive index of 2.132, and the birefringence is 0.025.", "Born charges in e, as means over directions, with their range over an element's sites: Ba +2.81, Y +3.70 to +3.83, Zn +2.08, O −2.51 to −2.44.", "Static permittivity, with the ions free and the cell held: 20.1 along a, 23.4 along b and 20.3 along c, with a mean of 21.2. Of the 16.7 that the ions add to the mean, 2.01 comes from the vibration at 297 cm⁻¹ (kinetic energy 51% O and 47% Y), 1.74 from that at 206 cm⁻¹ (91% O) and 1.60 from that at 91 cm⁻¹ (59% O and 32% Ba). The lowest vibration that adds 0.1 or more is at 73 cm⁻¹ (83% Ba and 13% Y), and adds 0.20. The polar vibrations' mean frequency, weighted by what each adds and taken over inverse squares, is 149 cm⁻¹.", "Optical vibrations at Γ, without the longitudinal shift, run from 56 to 591 cm⁻¹, and number 105. The lowest one's kinetic energy is 34% Y, 28% O, 27% Ba and 11% Zn, and the highest one's 99% O. With the field that a long polar wave brings, the highest frequency in any direction is 592 cm⁻¹, and that vibration's kinetic energy is 91% O."]}, "run_times": {"this_calculation": ["Our DFT code, PBE+D3 DFPT Γ-point phonons, permittivity and Born charges with their ground state (36 atoms, 24 k-points, 192-point k-mesh for the field's response in a reduced basis): 15 min on 16 vCPUs (AMD EPYC)."]}}